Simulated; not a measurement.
{"formula": "Fe2HfSb", "space_group": "P6_3/mmc", "property": "magnetic ground state among collinear orders", "method": {"name": "r²SCAN", "program": "dft", "known_error": "On metals of V to Ni other than oxides and halides in our tests, it told rightly whether a magnet has a net moment or is an antiferromagnet in 82 of 96, made strong magnets' net moments 14% too large on average, and gave moments to 13 of 22 that have no magnetic order. Its competing phases and elements may have used any of our builds. Put on one zero, their energies agreed within 0.13 meV per atom in nine of ten, but about one magnetic run in fifty ended in another state."}, "notes": ["The moments are spins alone, and a site's is that within a sphere whose radius is about 0.4 of its atom's shortest bond.", "The values with spin–orbit coupling rest on a further run, with no atom moved and the spins started along c. All the others leave it out.", "r²SCAN puts the magnetic metals Cr, Fe and Co too low in energy beside many of their compounds, so one that has been made can seem unstable, most of all where that element is among its competing phases.", "Plain r²SCAN's moments in the antiferromagnetic metals that we tested were about right where the measured ones are large, but 1 to 2 μB too high where those are about 2 μB or less. Plain r²SCAN also gives moments, small or large, to many metals that have no magnetic order."], "caution": "Some of these results are doubtful; see the notes after them.", "values": {"magnetic_order": "antiferromagnetic", "kind_of_order_is_decided_in_this_method": true, "net_moment_μB_per_formula_unit": 0.0, "site_moments_μB": {"Fe": [2.18, -2.18], "Hf": [0.16, -0.16]}, "with_spin_orbit": {"sizes_of_spin_moments_μB": {"Fe": 2.18, "Hf": 0.16}}, "without_it_on_the_same_k_points": {"sizes_of_spin_moments_μB": {"Fe": 2.18, "Hf": 0.16}}, "list_of_orders": [{"order": "the ground state's order (spins opposed in none of the Fe–Fe pairs at 2.41 Å and 1/3 at 2.98 Å)", "energy_meV_per_magnetic_atom": -22}, {"order": "parallel spins", "energy_meV_per_magnetic_atom": 0}, {"order": "spins opposed in none of the Fe–Fe pairs at 2.41 Å and 2/3 at 2.98 Å", "energy_meV_per_magnetic_atom": 23}, {"order": "spins opposed in half of the Fe–Fe pairs at 2.41 Å and half at 2.98 Å", "energy_meV_per_magnetic_atom": 131}, {"order": "spins opposed in all of the Fe–Fe pairs at 2.41 Å and none at 2.98 Å", "energy_meV_per_magnetic_atom": 206}]}, "structure": {"cell": {"a": 4.3, "c": 8.152}, "sites": [["Fe", "4f", "1/3", "2/3", 0.6035], ["Hf", "2c", "1/3", "2/3", 0.25], ["Sb", "2a", 0, 0, 0]], "relaxed_in": "r²SCAN", "starting_structure": "a calculated one from the Alexandria database"}, "ground_state": {"method": "r²SCAN", "program": "dft", "energy_above_hull_meV_per_atom": 193}, "notes_on_the_results": {"notes": ["By their coarse meshes of k-points, the list's energies can be several meV off.", "Spins are parallel out to 2.39 Å, and opposed in 1/3 of the Fe–Fe pairs at 3.00 Å and in 2/3 at 4.30 Å. The spins form (100) layers 1.2 to 2.5 Å apart, two up and two down.", "This is the lowest state found from 11 collinear starts. The list's distances and energies, per Fe, are from rougher runs with fewer k-points, on the structure relaxed from parallel spins. With the two compared states relaxed and with the full k-points, this state lies 38 meV per Fe below parallel spins. The list leaves out further states, from +157 up."]}}